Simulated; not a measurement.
{"title": "First ligand exchange, on hydroxylated monoclinic HfO₂(-111), with 2.3 terminal OH and 2.3 bridging OH per nm²: Cu(acac)₂ binds at O–H and loses acac as Hacac", "sort": "first ligand exchange", "process": "Steps of this sort occur in a precursor's half-cycle of atomic layer deposition. These molecules and this surface are one of many combinations that were calculated for comparison, and need not be a working process.", "equation": "O–H* + Cu(acac)₂ → O–Cu(acac)* + Hacac", "notation": "A star marks what is bound to the surface. acac is acetylacetonato.", "surface": "hydroxylated monoclinic HfO₂(-111), with 2.3 terminal OH and 2.3 bridging OH per nm²", "molecules": ["Cu(acac)₂, bis(acetylacetonato)copper", "Hacac, acetylacetone (enol)"], "series": [{"series": "on several surfaces: Cu(acac)₂ binds at X–H and loses acac as Hacac", "what_changes": "the surface", "here": "hydroxylated monoclinic HfO₂(-111), with 2.3 terminal OH and 2.3 bridging OH per nm²"}, {"series": "on hydroxylated monoclinic HfO₂(-111), with 2.3 terminal OH and 2.3 bridging OH per nm²: M(acac)₂ binds at O–H and loses acac as Hacac", "what_changes": "the central atom M", "here": "Cu"}, {"series": "on hydroxylated monoclinic HfO₂(-111), with 2.3 terminal OH and 2.3 bridging OH per nm²: CuL₂ binds at O–H and loses L as HL", "what_changes": "the ligand L", "here": "acac"}], "method": {"slab": "The slab was cut from the bulk crystal, with 3 trilayers, of which the lowest is held. Water was split on it, at places that were sought with the learned potential PET-MAD and ranked in r²SCAN+rVV10. Its back has the same ending, which is held too. The cell has r²SCAN+rVV10's own lattice constants. A terminal OH can lean over to bridge two Hf at almost no change of energy, so an adsorbate can move it. On the like face of ZrO₂ every OH is bridging. For this record DFT relaxed all but the 45 held atoms of the slab's 126 (Hf₃₆H₁₂O₇₈), in a periodic cell of 11.87 by 12.09 Å at 114° (1.31 nm²) that is 30 Å high.", "dft": "Plane-wave PAW DFT in our DFT code, with a cutoff of 540 eV (around which the plane waves fade out), the Γ point alone, Gaussian smearing of 0.01 eV and a dipole correction. Each gas is one molecule in a box, at the same cutoff. Structures were converged on r²SCAN+rVV10's own forces, to 0.03 eV/Å unless a doubt says otherwise, by our optimiser, in which a learned potential only chooses the next point. Each energy is then a single point with a search for lower electronic states, magnetic ones included. The values in HSE06-D3(BJ), rev-vdW-DF2, RPBE and ωB97M-V are such single points on r²SCAN+rVV10's structures, and not those methods' own minima or saddles. RPBE has no dispersion term, so can put a state that dispersion binds, as it does a large adsorbed molecule, far too high.", "search": "Paths were searched with the potential PET-MAD (PET-MAD-S 1.6, learned from r²SCAN without spin), with D3(BJ) added. From 26 choices of reacting atoms it relaxed 224 poses with the bonds half made, tried to climb from 37 of them to saddles, and drove the bonds from 20 other starts, and found 13 paths, repeats included. The choices were of these sorts: at an OH bonded to one Hf, with that group's own hydrogen; at an OH bonded to two Hf, with that group's own hydrogen; at an OH bonded to two Hf, with the proton of a neighbour, an OH bonded to one Hf; at an OH bonded to one Hf, with the proton of a neighbour, an OH bonded to two Hf; at an O atom bonded to three Hf, with the proton of a neighbour, an OH bonded to two Hf; at an O atom bonded to three Hf, with the proton of a neighbour, an OH bonded to one Hf; at an OH bonded to one Hf, with that group's own hydrogen, from a start that also touches an O atom bonded to three Hf; at an OH bonded to two Hf, with that group's own hydrogen, from a start that also touches an OH bonded to one Hf; and 2 more. A second learned potential made 189 further searches for saddles and relaxed 200 poses of the adsorbed gas. 4 of the lowest paths were then tried in DFT. The record gives one that runs downhill from the gas if there is one, and otherwise the lowest, preferring those without side reactions. Each saddle has a negative curvature in DFT, and was followed down on both sides. A lower path, or another reaction altogether, may exist. Any barrier between the gas and the path's start wasn't searched for in DFT.", "zero_point_terms": "They are harmonic, from the vibrations of 14 atoms at and around the reacting bonds, with all the others held. Each is for r²SCAN+rVV10's own states, and needn't suit a method whose value is between others. None is given for a value whose free molecule isn't wholly among those atoms.", "warnings": "The optimiser's points go through the program's interface for dynamics, which can warn of a trajectory's energy whenever the search jumps to an unrelated structure. A real change of electronic state at a given structure shows against its single point, and is then listed as a doubt."}, "known_errors": ["This sort of step missed our check against measurements. Against 4 measured apparent activation energies, of silanes with silica's OH and of water with Al–CH₃, with zero-point terms added, r²SCAN+rVV10 was off by 0.27 eV on average (31% of their mean size), and too low in 2. On the same structures the error was 0.26 eV (30%) in HSE06-D3(BJ), 0.28 eV (33%) in rev-vdW-DF2, 0.48 eV (56%) in RPBE. Of 5 differences over 0.3 eV between those cases, r²SCAN+rVV10 had the right sign in 3, and was off by 0.45 eV (55%) on average. One reference was measured in supercritical CO₂, and one is our slope through two measured rates. No barrier of a metal precursor, or on a nitride, was checked. As a rough test of energies, one molecule's ligand exchanges in r²SCAN+rVV10 released this share of a whole cycle's measured heat, which includes the film's condensation: 72% for Al₂O₃.", "In 97 random steps of this kind, searched with one potential, a second search with twice the tries found a path more than 0.1 eV lower, or one with no barrier, in 16, where barriers averaged 0.9 eV. Three slower ones hadn't ended, and neither search can find a mechanism that wasn't among its routes.", "On our structures, mostly of non-metals, VASP's single points repeated 133 of r²SCAN+rVV10's barriers to 0.008 eV on average (1% of their mean size), and 159 reaction energies to 0.012 eV (1%). A finer k-mesh moved such values by under 0.01 eV on average (under 1%), and by 0.17 eV at most.", "Energies are electronic ones, extrapolated to no smearing, with no zero-point, thermal or entropy terms and no spin–orbit coupling. They hold for this slab and coverage, and the slab's size wasn't varied for this case."], "doubts": ["Some of these results are doubtful; see the notes after them."], "reacting_bonds": {"site_and_mechanism": "at an OH bonded to one Hf, with the proton of a neighbour, an OH bonded to two Hf", "bonds_to_form": ["H118–O130", "Cu127–O121"], "bonds_to_break": ["O115–H118"], "bonds_free_to_break_or_stay": ["Cu127–O130", "Cu127–O134"]}, "outcome": "One saddle was found on the path. The path's largest rise is from the adsorbed complex to the products apart.", "values": [{"quantity": "barrier", "definition": "The energy of the saddle less that of the adsorbed complex. The path itself starts 0.53 eV above the latter, and no barrier between those two was calculated.", "eV": {"r²SCAN+rVV10": 1.21, "HSE06-D3(BJ)": 1.22, "rev-vdW-DF2": 1.19, "RPBE": 1.34, "ωB97M-V": 1.23}, "agreement": "The slab's 4 methods with dispersion span 0.04 eV, or 3% of r²SCAN+rVV10's value.", "zero_point_term_to_add_eV": {"r²SCAN+rVV10": 0.0}}, {"quantity": "saddle's energy from the gas", "definition": "The energy of the saddle less that of the reactants apart. It's negative where the saddle lies below the gas's level.", "eV": {"r²SCAN+rVV10": -1.25, "HSE06-D3(BJ)": -1.38, "rev-vdW-DF2": -0.67, "RPBE": 1.74, "ωB97M-V": -1.4}, "agreement": "The slab's 4 methods with dispersion agree on the sign, and span 0.73 eV, or 58% of r²SCAN+rVV10's value. RPBE, without dispersion, has the opposite sign to r²SCAN+rVV10."}, {"quantity": "reverse barrier", "definition": "The energy of the saddle less that of the path's end.", "eV": {"r²SCAN+rVV10": 0.12, "HSE06-D3(BJ)": 0.12, "rev-vdW-DF2": 0.2, "RPBE": 0.34, "ωB97M-V": 0.1}, "agreement": "The slab's 4 methods with dispersion span 0.10 eV, or 83% of r²SCAN+rVV10's value.", "zero_point_term_to_add_eV": {"r²SCAN+rVV10": -0.01}}, {"quantity": "largest rise", "definition": "Each method's own largest rise from one state to a later one, between the reactants and the products, among the states that it calculated. In r²SCAN+rVV10 it's from the adsorbed complex to the products apart.", "eV": {"r²SCAN+rVV10": 2.01, "HSE06-D3(BJ)": 2.03, "rev-vdW-DF2": 1.68, "RPBE": 1.74, "ωB97M-V": 2.1}, "agreement": "The slab's 4 methods with dispersion span 0.42 eV, or 21% of r²SCAN+rVV10's value."}, {"quantity": "adsorption energy", "definition": "The energy of the adsorbed complex less that of the reactants apart. It's negative where the gas binds, before it reacts. Only places near the reacting sites were searched.", "eV": {"r²SCAN+rVV10": -2.46, "HSE06-D3(BJ)": -2.6, "rev-vdW-DF2": -1.85, "RPBE": 0.4, "ωB97M-V": -2.63}, "agreement": "The slab's 4 methods with dispersion agree on the sign, and span 0.78 eV, or 32% of r²SCAN+rVV10's value. RPBE, without dispersion, has the opposite sign to r²SCAN+rVV10."}, {"quantity": "reaction energy", "definition": "The energy of the products apart less that of the reactants apart. It's negative where the step releases energy. The surface after was relaxed from this path's end, and may not be in its lowest form.", "eV": {"r²SCAN+rVV10": -0.45, "HSE06-D3(BJ)": -0.57, "rev-vdW-DF2": -0.18, "RPBE": 1.09, "ωB97M-V": -0.53}, "agreement": "The slab's 4 methods with dispersion agree on the sign, and span 0.39 eV, or 87% of r²SCAN+rVV10's value. RPBE, without dispersion, has the opposite sign to r²SCAN+rVV10."}, {"quantity": "reaction energy to the lowest product found", "definition": "The same equation's energy, to the lowest product of a separate search over sites and conformers, which a learned potential proposed and DFT relaxed. No path to that product was calculated. This case's series take this value. Its route or site, before it relaxed: at an OH bonded to two Hf, with that group's own hydrogen, from a start that also touches an OH bonded to one Hf. In it O116 is bonded to Cu127, Hf91 and Hf107; O122 is bonded to H125, Cu127 and Hf98; Cu127 is bonded to O116, O134, O122 and O130.", "eV": {"r²SCAN+rVV10": -0.68, "HSE06-D3(BJ)": -0.87, "rev-vdW-DF2": -0.48, "RPBE": 0.33, "ωB97M-V": -0.75}, "agreement": "The slab's 4 methods with dispersion agree on the sign, and span 0.39 eV, or 57% of r²SCAN+rVV10's value. RPBE, without dispersion, has the opposite sign to r²SCAN+rVV10."}, {"quantity": "reaction energy before anything leaves", "definition": "The energy of the path's end less that of the reactants apart.", "eV": {"r²SCAN+rVV10": -1.36, "HSE06-D3(BJ)": -1.5, "rev-vdW-DF2": -0.86, "RPBE": 1.4, "ωB97M-V": -1.49}, "agreement": "The slab's 4 methods with dispersion agree on the sign, and span 0.64 eV, or 47% of r²SCAN+rVV10's value. RPBE, without dispersion, has the opposite sign to r²SCAN+rVV10."}, {"quantity": "desorption energy of what leaves", "definition": "The energy of the products apart less that of the path's end. It includes the surface's relaxation afterwards, and no barrier to it was searched for.", "eV": {"r²SCAN+rVV10": 0.91, "HSE06-D3(BJ)": 0.93, "rev-vdW-DF2": 0.68, "RPBE": -0.31, "ωB97M-V": 0.97}, "agreement": "The slab's 4 methods with dispersion agree on the sign, and span 0.29 eV, or 32% of r²SCAN+rVV10's value. RPBE, without dispersion, has the opposite sign to r²SCAN+rVV10."}], "notes": ["Where two minima follow each other on the path, the saddle between them wasn't located. They can differ in conformation or in bonding.", "No rate is given, since the barrier or the vibrations that were calculated don't support one."], "states": {"about": "All of these are r²SCAN+rVV10's, unless a key names another method. An atom's number is its place in the cell, and a bonded neighbour is any atom within about 1.3 times the sum of the covalent radii, which at a saddle can be a mere contact. Energies count from the surface before the step, with any arriving gas far away. An imaginary wavenumber is from DFT's curvature along a direction that the optimiser's model gave, so its size is a lower limit. Stiff vibrations are the harmonic ones above 1300 cm⁻¹, of the atoms around the reacting bonds alone. Atoms' moments are Hirshfeld's. A slab's gap and edges are those of the whole thin slab at its k-points, surface states and underside included, so they aren't the material's own. Where a molecule has no bound empty level, its LUMO is a state of its box. The dipole is the whole cell's, and is positive where its positive end is on top.", "in_order": [{"state": "the surface before the step", "is": "a minimum", "lengths_Å": {"O115–H118": 0.99}, "stiff_vibrations_per_cm": [3172, 3842], "bonded_neighbours_Å": {"O115": "H118 0.99, Hf108 2.12, Hf92 2.17", "H118": "O115 0.99", "O121": "H124 0.96, Hf97 2.03"}, "bader_charges_e": {"O115": -1.32, "H118": 0.63, "O121": -1.25}, "gap_eV": {"r²SCAN+rVV10": 4.86, "HSE06-D3(BJ)": 5.98}, "band_edges_from_the_vacuum_eV": {"r²SCAN+rVV10": {"highest_filled": -7.01, "lowest_empty": -2.15}, "HSE06-D3(BJ)": {"highest_filled": -7.74, "lowest_empty": -1.76}}, "dipole_e_Å": 0.01}, {"state": "the arriving gas", "is": "a molecule of CuC₁₀H₁₄O₄", "lengths_Å": {"Cu127–O130": 1.91, "Cu127–O134": 1.91}, "stiff_vibrations_per_cm": [1430, 1560], "bonded_neighbours_Å": {"Cu127": "O134 1.91, O144 1.91, O148 1.91, O130 1.91", "O130": "C129 1.27, Cu127 1.91", "O134": "C132 1.27, Cu127 1.91"}, "bader_charges_e": {"Cu127": 1.21, "O130": -1.18, "O134": -1.18}, "moments_muB": {"molecule": 1.0, "Cu127": 0.62}, "homo_lumo_gap_eV": {"r²SCAN+rVV10": 1.88, "HSE06-D3(BJ)": 4.15}}, {"state": "the adsorbed complex", "is": "a minimum off the path, the lowest that was found with the gas whole, which may lie at another site", "energy_eV": -2.46, "lengths_Å": {"Cu127–O130": 2.03, "Cu127–O134": 2.26, "O130–Hf108": 2.2, "O148–Hf102": 2.34}, "stiff_vibrations_per_cm": [1368, 1578, 3356, 3830], "bonded_neighbours_Å": {"Hf102": "O81 2.04, O96 2.10, O114 2.11, O104 2.12, O110 2.21, O90 2.24, O148 2.34", "Hf108": "O95 2.01, O82 2.07, O87 2.12, O113 2.19, O130 2.20, O115 2.20, O110 2.26", "Cu127": "O144 1.90, O148 1.94, O110 1.97, O130 2.03", "O130": "C129 1.30, Cu127 2.03, Hf108 2.20", "O134": "C132 1.25", "O148": "C146 1.29, Cu127 1.94, Hf102 2.34"}, "bader_charges_e": {"Hf102": 2.73, "Hf108": 2.74, "Cu127": 1.26, "O130": -1.26, "O134": -1.24, "O148": -1.24, "sum over the atoms from the gas": -0.06}, "moments_muB": {"cell": 1.0, "Cu127": 0.67}, "gap_eV": {"r²SCAN+rVV10": 1.63, "HSE06-D3(BJ)": 3.78}, "dipole_e_Å": 0.8, "other_bonds_since_the_reactants": "Hf102–O148, Hf108–O130 and O110–Cu127 formed"}, {"state": "the path's start", "is": "a minimum", "energy_eV": -1.93, "lengths_Å": {"H118–O130": 1.69, "Cu127–O121": 1.96, "O115–H118": 0.98, "Cu127–O130": 1.91, "Cu127–O134": 2.1}, "other_bonds_since_the_reactants": "Hf101–O148 and Hf108–O144 formed"}, {"state": "intermediate 1", "is": "a minimum", "energy_eV": -1.71, "lengths_Å": {"H118–O130": 1.67, "Cu127–O121": 1.9, "O115–H118": 0.99, "Cu127–O130": 3.74, "Cu127–O134": 1.9}, "other_bonds_since_the_reactants": "O95–Cu127, Hf101–O148 and Hf108–O144 formed, and Cu127–O148 parted"}, {"state": "the saddle", "is": "a saddle", "energy_eV": -1.25, "lengths_Å": {"H118–O130": 0.99, "Cu127–O121": 1.89, "O115–H118": 2.04, "Cu127–O130": 3.76, "Cu127–O134": 1.98}, "angles_deg": {"O115–H118–O130": 128, "Cu127–O130–H118": 18, "O130–Cu127–O121": 99, "O134–Cu127–O121": 96}, "imaginary_wavenumber_per_cm": 55, "stiff_vibrations_per_cm": [1393, 1412, 1527, 3310, 3733], "bonded_neighbours_Å": {"O115": "Hf92 1.99, Hf108 2.07", "H118": "O130 0.99", "O121": "H124 0.97, Cu127 1.89, Hf97 2.14", "Cu127": "O121 1.89, O134 1.98, O144 1.98, O95 2.06", "O130": "H118 0.99, C129 1.30", "O134": "C132 1.27, Cu127 1.98"}, "bader_charges_e": {"O115": -1.29, "H118": 0.66, "O121": -1.22, "Cu127": 1.26, "O130": -1.19, "O134": -1.22}, "moments_muB": {"cell": 1.0, "Cu127": 0.67}, "gap_eV": {"r²SCAN+rVV10": 1.27, "HSE06-D3(BJ)": 3.4}, "dipole_e_Å": 1.04, "other_bonds_since_the_reactants": "O95–Cu127, Hf101–O148 and Hf108–O144 formed, and Cu127–O148 parted"}, {"state": "the path's end", "is": "a minimum", "energy_eV": -1.36, "lengths_Å": {"H118–O130": 1.01, "Cu127–O121": 1.89, "O115–H118": 2.74, "Cu127–O130": 3.79, "Cu127–O134": 2.21}, "stiff_vibrations_per_cm": [1364, 1514, 1552, 2928, 3765], "bonded_neighbours_Å": {"O115": "Cu127 2.02, Hf92 2.03, Hf108 2.09", "H118": "O130 1.01", "O121": "H124 0.96, Cu127 1.89, Hf97 2.12", "Cu127": "O121 1.89, O144 1.95, O115 2.02, O148 2.03, O134 2.21", "O130": "H118 1.01, C129 1.31", "O134": "C132 1.27, Cu127 2.21"}, "bader_charges_e": {"O115": -1.26, "H118": 0.65, "O121": -1.22, "Cu127": 1.24, "O130": -1.18, "O134": -1.23}, "moments_muB": {"cell": 1.0, "Cu127": 0.67}, "gap_eV": {"r²SCAN+rVV10": 1.67, "HSE06-D3(BJ)": 3.84}, "dipole_e_Å": 0.89, "other_bonds_since_the_reactants": "Hf101–O148, Hf108–O144 and O115–Cu127 formed"}, {"state": "the surface after the step", "is": "a minimum", "lengths_Å": {"Cu127–O121": 1.87}, "stiff_vibrations_per_cm": [3818], "bonded_neighbours_Å": {"O115": "Cu127 1.99, Hf92 2.04, Hf108 2.10", "O121": "H124 0.96, Cu127 1.87, Hf97 2.13", "Cu127": "O121 1.87, O144 1.93, O115 1.99, O148 2.00"}, "bader_charges_e": {"O115": -1.26, "O121": -1.22, "Cu127": 1.19}, "moments_muB": {"cell": 1.0, "Cu127": 0.64}, "gap_eV": {"r²SCAN+rVV10": 1.83, "HSE06-D3(BJ)": 3.9}, "band_edges_from_the_vacuum_eV": {"r²SCAN+rVV10": {"highest_filled": -5.62, "lowest_empty": -3.79}, "HSE06-D3(BJ)": {"highest_filled": -6.62, "lowest_empty": -2.72}}, "dipole_e_Å": 0.66, "other_bonds_since_the_reactants": "Hf101–O148, Hf108–O144 and O115–Cu127 formed"}, {"state": "the leaving gas", "is": "a molecule of C₅H₈O₂", "lengths_Å": {"H118–O130": 1.03}, "stiff_vibrations_per_cm": [1332, 1549, 1636, 2524], "bonded_neighbours_Å": {"H118": "O130 1.03", "O130": "H118 1.03, C129 1.31", "O134": "C132 1.25"}, "bader_charges_e": {"H118": 0.64, "O130": -1.2, "O134": -1.2}, "homo_lumo_gap_eV": {"r²SCAN+rVV10": 4.04, "HSE06-D3(BJ)": 4.91}}]}, "structures": {"about": "Positions in Å of the reacting groups and the atoms that hold them, with the vacuum along +z. The slab is periodic in its plane, so two bonded atoms may be printed a cell apart. The minima and saddles are r²SCAN+rVV10's.", "the path's start": "Hf92 7.74 5.36 14.49; O95 6.31 8.76 14.95; Hf97 8.28 9.32 14.75; Hf101 5.16 10.59 14.91; Hf108 4.99 7.16 15.18; O115 6.71 6.25 16.07; H118 7.04 6.36 16.98; O121 8.25 9.41 16.83; H124 9.08 9.12 17.20; Cu127 6.65 8.78 17.78; C128 9.29 5.87 19.11; C129 8.51 7.15 19.16; O130 7.48 7.17 18.40; C131 8.91 8.19 19.99; C132 8.15 9.37 20.22; C133 8.64 10.34 21.27; O134 7.09 9.67 19.63; H135 10.17 5.90 19.74; H136 8.64 5.05 19.44; H137 9.57 5.65 18.08; H138 9.80 8.04 20.58; H139 9.52 9.98 21.80; H140 7.83 10.53 21.98; H141 8.87 11.29 20.78; C142 2.73 7.44 18.47; C143 3.91 8.30 18.18; O144 4.88 7.75 17.54; C145 3.91 9.63 18.62; C146 4.78 10.61 18.16; C147 4.80 11.98 18.74; O148 5.65 10.39 17.23; H149 2.13 7.31 17.56; H150 3.05 6.45 18.79; H151 2.08 7.88 19.23; H152 3.13 9.93 19.31; H153 3.89 12.23 19.30; H154 5.02 12.71 17.96; H155 5.65 11.99 19.43", "the saddle": "Hf92 7.68 5.43 14.58; O95 6.35 8.77 15.13; Hf97 8.32 9.34 14.70; Hf101 5.14 10.61 14.95; Hf108 4.99 7.07 15.18; O115 6.71 6.32 16.07; H118 7.50 5.77 17.87; O121 8.27 9.34 16.84; H124 9.11 8.93 17.09; Cu127 6.67 8.38 17.13; C128 10.39 4.52 18.56; C129 9.27 5.50 18.58; O130 8.16 5.05 18.06; C131 9.44 6.76 19.14; C132 8.42 7.71 19.27; C133 8.67 9.01 19.98; O134 7.26 7.51 18.80; H135 10.65 4.22 19.58; H136 10.09 3.63 18.01; H137 11.28 4.95 18.10; H138 10.42 6.98 19.55; H139 9.72 9.14 20.24; H140 8.07 9.02 20.89; H141 8.34 9.83 19.35; C142 2.96 7.23 18.76; C143 4.03 8.15 18.27; O144 4.86 7.63 17.44; C145 4.07 9.46 18.74; C146 4.84 10.51 18.22; C147 4.85 11.84 18.91; O148 5.57 10.40 17.18; H149 2.26 7.02 17.94; H150 3.40 6.27 19.05; H151 2.40 7.66 19.59; H152 3.40 9.70 19.56; H153 3.95 12.04 19.47; H154 5.04 12.61 18.16; H155 5.70 11.86 19.60", "the path's end": "Hf92 7.67 5.42 14.60; O95 6.28 8.76 14.83; Hf97 8.27 9.31 14.71; Hf101 5.16 10.56 14.87; Hf108 4.98 7.11 15.14; O115 6.70 6.42 16.09; H118 7.69 5.68 18.54; O121 8.19 8.91 16.78; H124 9.03 8.51 17.03; Cu127 6.56 8.07 17.23; C128 10.70 4.56 18.55; C129 9.53 5.47 18.72; O130 8.37 4.95 18.41; C131 9.65 6.76 19.21; C132 8.51 7.57 19.41; C133 8.65 8.95 19.99; O134 7.35 7.17 19.09; H135 11.15 4.34 19.52; H136 10.38 3.62 18.10; H137 11.49 5.02 17.94; H138 10.64 7.13 19.47; H139 9.67 9.20 20.24; H140 8.02 9.02 20.88; H141 8.27 9.67 19.26; C142 2.72 7.26 18.72; C143 3.93 8.04 18.32; O144 4.75 7.42 17.53; C145 4.08 9.33 18.80; C146 5.00 10.26 18.28; C147 5.00 11.68 18.75; O148 5.87 9.97 17.39; H149 2.08 7.11 17.84; H150 3.02 6.26 19.06; H151 2.15 7.77 19.49; H152 3.35 9.69 19.51; H153 4.09 11.96 19.28; H154 5.16 12.33 17.88; H155 5.85 11.82 19.41"}, "notes_on_the_results": {"doubts": ["The path's start lies 0.53 eV above the adsorbed complex. No path up to it was converged, so a higher saddle may lie there. Or a much easier way may start from that complex.", "Another proposed path, which might be lower, came to nothing in DFT. The path has a hump, at which no saddle was found.", "In the saddle the molecule comes within 2.1 Å of its periodic image, so the values are those of a crowded layer."]}, "run_times": ["search for the step's paths with the learned potential PET-MAD and D3(BJ) (155 atoms): 7,668 s on 16 vCPUs (AMD EPYC).", "first guesses at the step's saddles with the learned potential PET-MAD and D3(BJ) (155 atoms): 528 s on 16 vCPUs (Intel Xeon).", "searches for saddles and their ends with a learned potential, and not DFT, 3 runs (155 atoms): 41 to 542 s each on one shared H100.", "turning groups about their bonds, with no energies: 3 s on 4 vCPUs (AMD EPYC).", "relaxations with a learned potential, and not DFT, 2 runs (140 to 155 atoms): 32 to 62 s each on one shared H100.", "checks of the proposed structures with the learned potential PET-MAD and D3(BJ), 2 runs (155 atoms): 77 to 496 s each on 8 vCPUs (Intel Xeon).", "r²SCAN+rVV10 relaxation in our DFT code, with the learned potential PET-MAD choosing the steps, 10 runs (126 to 155 atoms): 46 to 897 s each on 16 vCPUs (AMD EPYC, Intel Xeon).", "r²SCAN+rVV10 single point in our DFT code, with a search for lower electronic states, 14 runs (126 to 155 atoms): 105 to 547 s each on 16 vCPUs (AMD EPYC, AMD EPYC 9755, Intel Xeon, Intel Xeon 6975P-C, Intel Xeon Platinum 8259CL, Intel Xeon Platinum 8488C).", "r²SCAN+rVV10 relaxation of a molecule in our DFT code, with the learned potential PET-MAD choosing the steps, 2 runs (29 atoms): 71 to 670 s each on 16 vCPUs (AMD EPYC).", "r²SCAN+rVV10 single point of a molecule in our DFT code, with a search for lower electronic states (29 atoms): 47 s on 16 vCPUs (AMD EPYC).", "r²SCAN+rVV10 search for saddles and their ends in our DFT code, with the learned potential PET-MAD choosing the steps, 3 runs (155 atoms): 2,387 to 29,036 s each on 16 vCPUs (AMD EPYC, Intel Xeon).", "search for the lowest product with the learned potential PET-MAD and D3(BJ) (155 atoms): 712 s on 16 vCPUs (AMD EPYC).", "r²SCAN+rVV10 relaxation of a molecule in our DFT code, with the learned potential PET-MAD choosing the steps, 2 runs (15 atoms): 28 to 30 s each on 8 vCPUs (AMD EPYC).", "r²SCAN+rVV10 single point of a molecule in our DFT code, with a search for lower electronic states, 2 runs (15 atoms): 29 to 31 s each on 8 vCPUs (AMD EPYC).", "rev-vdW-DF2 single point in our DFT code, with a search for lower electronic states, 2 runs (126 to 140 atoms): 72 to 309 s each on 16 vCPUs (AMD EPYC, Intel Xeon).", "RPBE single point in our DFT code, with a search for lower electronic states, 2 runs (126 to 140 atoms): 60 to 137 s each on 16 vCPUs (AMD EPYC).", "HSE06-D3(BJ) single point in our DFT code, with a search for lower electronic states (140 atoms): 33 s on one H100.", "ωB97M-V single point in our DFT code, with a search for lower electronic states (140 atoms): 66 s on one H100.", "rev-vdW-DF2 single point of a molecule in our DFT code, with a search for lower electronic states (29 atoms): 40 s on 16 vCPUs (AMD EPYC).", "RPBE single point of a molecule in our DFT code, with a search for lower electronic states (29 atoms): 27 s on 16 vCPUs (AMD EPYC).", "HSE06-D3(BJ) single point of a molecule in our DFT code, with a search for lower electronic states (29 atoms): 17 s on one H100.", "ωB97M-V single point of a molecule in our DFT code, with a search for lower electronic states (29 atoms): 21 s on one H100.", "rev-vdW-DF2 single point of a molecule in our DFT code, with a search for lower electronic states (15 atoms): 27 s on 8 vCPUs (AMD EPYC).", "RPBE single point of a molecule in our DFT code, with a search for lower electronic states (15 atoms): 16 s on 8 vCPUs (AMD EPYC).", "HSE06-D3(BJ) single point of a molecule in our DFT code, with a search for lower electronic states (15 atoms): 38 s on 8 vCPUs (AMD EPYC).", "ωB97M-V single point of a molecule in our DFT code, with a search for lower electronic states (15 atoms): 90 s on 8 vCPUs (AMD EPYC).", "HSE06-D3(BJ) single point in our DFT code, with a search for lower electronic states (126 atoms): 18 s on one H200.", "ωB97M-V single point in our DFT code, with a search for lower electronic states (126 atoms): 56 s on one H200.", "rev-vdW-DF2 single points on 4 structures in our DFT code, with a search for lower electronic states (155 atoms): 1,881 s on 16 vCPUs (Intel Xeon).", "RPBE single points on 4 structures in our DFT code, with a search for lower electronic states (155 atoms): 563 s on 16 vCPUs (Intel Xeon).", "HSE06-D3(BJ) single points on 4 structures in our DFT code, with a search for lower electronic states (155 atoms): 3,155 s on 16 vCPUs (AMD EPYC).", "ωB97M-V single points on 4 structures in our DFT code, with a search for lower electronic states (155 atoms): 9,274 s on 16 vCPUs (AMD EPYC).", "r²SCAN+rVV10 force constants by finite differences in our DFT code, 6 runs (29 to 155 atoms): 457 to 3,864 s each on 16 vCPUs (AMD EPYC, Intel Xeon, Intel Xeon 6975P-C).", "r²SCAN+rVV10 force constants by finite differences in our DFT code (15 atoms): 371 s on 8 vCPUs (Intel Xeon)."]}